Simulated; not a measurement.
{"formula": "TaPd6Cu", "space_group": "P4/mmm", "property": "relaxed structure and formation energy", "method": {"name": "r²SCAN", "program": "dft", "known_error": "On alloys and other crystals with few anions or none in our tests, it missed measured formation enthalpies by 0.05 eV per atom and volumes by 1.5% on average. Its competing phases and elements may have used any of our builds. Put on one zero, their energies agreed within 0.13 meV per atom in nine of ten, but about one magnetic run in fifty ended in another state."}, "notes": ["A learned potential took the relaxation's first steps, and DFT finished it. No distortion of lower symmetry was looked for, except any that an order of spins or orbitals brings, so the crystal may be unstable against one.", "The values with spin–orbit coupling rest on a further run, with no atom moved. All the others leave it out.", "The hull is built from a list of measured and predicted phases of these elements, in the same method. Most of those were relaxed by a learned potential and then loosely by DFT, which in a few left the potential's cell as it was.", "In our tests the cohesive energies of 22 transition metals missed by 0.4 eV per atom on average, and a compound carries its elements' errors in proportion.", "The states at the Fermi level are averaged over about 0.1 eV.", "A label such as Pd1 counts that element's sites, in the structure's order.", "The formation energy is relative to bcc Ta, fcc Pd (ferromagnetic in r²SCAN, unlike the real metal; the moments lower that metal by about 10 meV per Pd atom) and fcc Cu."], "structure": {"cell": {"a": 5.54, "c": 3.837}, "sites": [["Ta", "1a", 0, 0, 0], ["Pd", "2f", 0, 0.5, 0], ["Pd", "4k", 0.2483, 0.2483, 0.5], ["Cu", "1c", 0.5, 0.5, 0]], "relaxed_in": "r²SCAN", "before_relaxation": {"source": "a guess, made by putting other elements into another crystal's structure, and relaxing or resizing it with learned potentials", "space_group": "P4/mmm", "cell": {"a": 5.53, "c": 3.867}, "sites": [["Ta", "1a", 0, 0, 0], ["Pd", "2f", 0, 0.5, 0], ["Pd", "4k", 0.25, 0.25, 0.5], ["Cu", "1c", 0.5, 0.5, 0]]}}, "values": {"formation_energy_eV_per_atom": -0.337, "energy_above_hull_meV_per_atom": 0, "cohesive_energy_eV_per_atom": 4.89, "band_gap_eV": 0.0, "states_at_fermi_level_per_eV_per_atom": 0.66, "unenhanced_sommerfeld_coefficient_mJ_per_K2_per_mol_of_atoms": 1.55, "density_g_per_cm3": 12.45, "volume_Å3_per_atom": 14.72, "magnetic_order": "none", "formation_energy_with_spin_orbit_eV_per_atom": -0.336, "band_gap_with_spin_orbit_eV": 0.0, "states_at_fermi_level_with_spin_orbit_per_eV_per_atom": 0.64, "dimensions_of_bonding": 3, "is_polar": false, "nearest_neighbours_Å": {"Ta–Pd": 2.73, "Pd–Pd": 2.74, "Pd–Cu": 2.75}, "neighbours": {"Ta": "12 Pd (8 at 2.73 and 4 at 2.77 Å) [cuboctahedron]", "Pd1": "8 Pd at 2.74 Å, 2 Ta at 2.77 Å and 2 Cu at 2.77 Å [cuboctahedron]", "Pd2": "2 Ta at 2.73 Å, 8 Pd (4 at 2.74, 2 at 2.75 and 2 at 2.79 Å) and 2 Cu at 2.75 Å [cuboctahedron]", "Cu": "12 Pd (8 at 2.75 and 4 at 2.77 Å) [cuboctahedron]"}, "shortest_distances_of_other_pairs_Å": {"Ta–Ta": 3.84, "Cu–Cu": 3.84, "Ta–Cu": 3.92}, "lowest_mixture_of_other_formulas": [{"formula": "TaPd5", "space_group": "Cmmm", "share_of_atoms": 0.688, "formation_energy_eV_per_atom": -0.4, "structure_is_from": "Alexandria"}, {"formula": "Pd3Cu4", "space_group": "R-3", "share_of_atoms": 0.219, "formation_energy_eV_per_atom": -0.121, "structure_is_from": "Alexandria"}, {"formula": "TaPd8", "space_group": "I4/mmm", "share_of_atoms": 0.094, "formation_energy_eV_per_atom": -0.328, "structure_is_from": "OQMD"}], "energy_above_that_mixture_meV_per_atom": -5}, "notes_on_the_results": {"notes": ["Another structure of this formula, one from Alexandria in space group P4/mmm too but with its atoms arranged differently, lies 6 meV per atom above the crystal.", "The relaxed crystal is itself among the listed phases, one built by analogy with a form of TiPd₆Cu.", "No lower state came from starting with parallel spins."]}, "run_times": {"relaxation_and_ground_state": ["The learned potential PET-MAD, first guess at the structure, which DFT may not use (8 atoms): 13 s on 4 vCPUs (AMD EPYC).", "r²SCAN single point, 5 runs (8 atoms): from 8 s (72 k-points, spin-polarised) to 16 s (784 k-points) on 4 vCPUs (AMD EPYC), summing to 55 s.", "r²SCAN relaxation (8 atoms, 300 k-points, 7 steps): 20 s on 4 vCPUs (AMD EPYC).", "r²SCAN single point with band energies (8 atoms, 350 k-points, bands at 194 k-points): 17 s on 4 vCPUs (AMD EPYC).", "r²SCAN single point with density of states (8 atoms, 250 k-points, 2,000-point k-mesh for the density of states): 20 s on 4 vCPUs (AMD EPYC).", "r²SCAN+SOC single point with density of states (8 atoms, 250 k-points, 2,000-point k-mesh for the density of states): 27 s on 16 vCPUs (AMD EPYC).", "Together these used 16 vCPU-minutes."]}}